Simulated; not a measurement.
{"formula": "Ti3ZnN", "space_group": "Cmcm", "property": "shifts of the vibrations at Γ with pressure", "method": {"name": "harmonic modes at Γ, from force constants by perturbation theory in r²SCAN, in cells with 2% less and more volume, with the shape and atoms relaxed", "program": "The DFT code, with our own scripts for the modes and their slopes", "known_error": "In our only test on a metal, Sb, the slope was nearly twice the measured one, while in 14 insulators without moments, half of 62 measured slopes, all under 10 cm⁻¹ per GPa, were met within 0.4."}, "notes": ["A Grüneisen parameter is −d ln ν/d ln V, and a slope is that times the frequency over the bulk modulus, both at zero pressure and 0 K.", "In our tests, two codes' Grüneisen parameters differed by up to 0.15 for lines above 170 cm⁻¹, and mostly by up to 0.4 for those from 90 to 150, and none under 90 was compared. For a line near 90 cm⁻¹ that pressure softens fast, they were −5.9 and −4.4.", "In our tests on 20 non-magnetic metals in r²SCAN, 1.5 times the k-points along each axis changed the highest line's Grüneisen parameter by 3% or less in 18, and by 10 and 14% in the other two.", "The k-points can move a metal's low modes far: in our tests a denser mesh raised one by half in one metal, and made a large imaginary one real in another."], "caution": "Some of these results are doubtful; see the notes after them.", "structure": {"cell": {"a": 3.064, "b": 10.632, "c": 8.292}, "sites": [["Ti", "4c", 0, 0.0386, 0.25], ["Ti", "8f", 0, 0.3746, 0.0417], ["Zn", "4c", 0, 0.7459, 0.25], ["N", "4a", 0, 0, 0]], "relaxed_in": "r²SCAN", "starting_structure": "a calculated one from the Materials Project"}, "values": {"highest_mode_slope_cm-1_per_GPa": 4.4, "highest_mode_gruneisen_parameter": 1.14, "least_gruneisen_parameter_of_modes_from_50_cm-1": 0.9, "modes": [{"frequency_cm-1": 135, "symmetry": "B1g", "allowed_in": "Raman", "gruneisen_parameter": 1.4, "slope_cm-1_per_GPa": 1.2, "kinetic_energy_and_motion": "Zn 85%, Ti 15%"}, {"frequency_cm-1": 151, "symmetry": "B1u", "allowed_in": "infrared", "gruneisen_parameter": 0.9, "slope_cm-1_per_GPa": 0.8, "kinetic_energy_and_motion": "Ti 78%"}, {"frequency_cm-1": 154, "symmetry": "Ag", "allowed_in": "Raman", "gruneisen_parameter": 1.0, "slope_cm-1_per_GPa": 1.0, "kinetic_energy_and_motion": "Zn 71%, Ti 29%"}, {"frequency_cm-1": 165, "symmetry": "Ag", "allowed_in": "Raman", "gruneisen_parameter": 1.9, "slope_cm-1_per_GPa": 1.9, "kinetic_energy_and_motion": "Ti 88%"}, {"frequency_cm-1": 167, "symmetry": "Au", "allowed_in": "neither Raman nor infrared", "gruneisen_parameter": 1.1, "slope_cm-1_per_GPa": 1.1, "kinetic_energy_and_motion": "Ti 89%"}, {"frequency_cm-1": 181, "symmetry": "B3u", "allowed_in": "infrared", "gruneisen_parameter": 1.94, "slope_cm-1_per_GPa": 2.2, "kinetic_energy_and_motion": "Zn 71%, Ti 27%"}, {"frequency_cm-1": 182, "symmetry": "B3g", "allowed_in": "Raman", "gruneisen_parameter": 1.47, "slope_cm-1_per_GPa": 1.7, "kinetic_energy_and_motion": "Zn 91%"}, {"frequency_cm-1": 206, "symmetry": "B2u", "allowed_in": "infrared", "gruneisen_parameter": 1.49, "slope_cm-1_per_GPa": 1.9, "kinetic_energy_and_motion": "Ti 50%, Zn 49%"}, {"frequency_cm-1": 217, "symmetry": "B1u", "allowed_in": "infrared", "gruneisen_parameter": 1.48, "slope_cm-1_per_GPa": 2.0, "kinetic_energy_and_motion": "Zn 46%, Ti 46%"}, {"frequency_cm-1": 226, "symmetry": "B2u", "allowed_in": "infrared", "gruneisen_parameter": 1.3, "slope_cm-1_per_GPa": 1.9, "kinetic_energy_and_motion": "Ti 87%"}, {"frequency_cm-1": 227, "symmetry": "B3g", "allowed_in": "Raman", "gruneisen_parameter": 1.2, "slope_cm-1_per_GPa": 1.7, "kinetic_energy_and_motion": "Ti 100%"}, {"frequency_cm-1": 234, "symmetry": "B2g", "allowed_in": "Raman", "gruneisen_parameter": 1.63, "slope_cm-1_per_GPa": 2.4, "kinetic_energy_and_motion": "Ti 100%"}, {"frequency_cm-1": 235, "symmetry": "B1g", "allowed_in": "Raman", "gruneisen_parameter": 1.44, "slope_cm-1_per_GPa": 2.1, "kinetic_energy_and_motion": "Ti 85%"}, {"frequency_cm-1": 252, "symmetry": "B1g", "allowed_in": "Raman", "gruneisen_parameter": 1.44, "slope_cm-1_per_GPa": 2.3, "kinetic_energy_and_motion": "Ti 99%"}, {"frequency_cm-1": 255, "symmetry": "B3g", "allowed_in": "Raman", "gruneisen_parameter": 1.8, "slope_cm-1_per_GPa": 2.9, "kinetic_energy_and_motion": "Ti 93%"}, {"frequency_cm-1": 262, "symmetry": "B2u", "allowed_in": "infrared", "gruneisen_parameter": 1.58, "slope_cm-1_per_GPa": 2.6, "kinetic_energy_and_motion": "Ti 84%, Zn 16%"}, {"frequency_cm-1": 279, "symmetry": "B3u", "allowed_in": "infrared", "gruneisen_parameter": 0.91, "slope_cm-1_per_GPa": 1.6, "kinetic_energy_and_motion": "Ti 98%"}, {"frequency_cm-1": 282, "symmetry": "B1u", "allowed_in": "infrared", "gruneisen_parameter": 1.36, "slope_cm-1_per_GPa": 2.4, "kinetic_energy_and_motion": "Ti 81%"}, {"frequency_cm-1": 287, "symmetry": "Ag", "allowed_in": "Raman", "gruneisen_parameter": 1.52, "slope_cm-1_per_GPa": 2.8, "kinetic_energy_and_motion": "Ti 84%, Zn 16%"}, {"frequency_cm-1": 338, "symmetry": "Ag", "allowed_in": "Raman", "gruneisen_parameter": 1.39, "slope_cm-1_per_GPa": 3.0, "kinetic_energy_and_motion": "Ti 99%"}, {"frequency_cm-1": 357, "symmetry": "B3g", "allowed_in": "Raman", "gruneisen_parameter": 1.41, "slope_cm-1_per_GPa": 3.2, "kinetic_energy_and_motion": "Ti 98%"}, {"frequency_cm-1": 540, "symmetry": "B2u", "allowed_in": "infrared", "gruneisen_parameter": 1.4, "slope_cm-1_per_GPa": 4.8, "kinetic_energy_and_motion": "N 98%; stretches Ti–N"}, {"frequency_cm-1": 542, "symmetry": "B1u", "allowed_in": "infrared", "gruneisen_parameter": 1.31, "slope_cm-1_per_GPa": 4.5, "kinetic_energy_and_motion": "N 86%; stretches Ti–N"}, {"frequency_cm-1": 555, "symmetry": "B2u", "allowed_in": "infrared", "gruneisen_parameter": 1.25, "slope_cm-1_per_GPa": 4.4, "kinetic_energy_and_motion": "N 88%; stretches Ti–N"}, {"frequency_cm-1": 558, "symmetry": "B1u", "allowed_in": "infrared", "gruneisen_parameter": 1.42, "slope_cm-1_per_GPa": 5.0, "kinetic_energy_and_motion": "N 82%, Ti 18%; stretches Ti–N"}, {"frequency_cm-1": 611, "symmetry": "Au", "allowed_in": "neither Raman nor infrared", "gruneisen_parameter": 1.14, "slope_cm-1_per_GPa": 4.4, "kinetic_energy_and_motion": "N 89%; stretches Ti–N"}, {"frequency_cm-1": 614, "symmetry": "B3u", "allowed_in": "infrared", "gruneisen_parameter": 1.14, "slope_cm-1_per_GPa": 4.4, "kinetic_energy_and_motion": "N 89%; stretches Ti–N"}], "bulk_modulus_GPa": 158, "percent_change_of_axes_for_1_percent_of_volume": {"a": 0.26, "b": 0.44, "c": 0.3}}, "ground_state": {"method": "r²SCAN", "program": "dft", "energy_above_hull_meV_per_atom": 0, "magnetic_order": "none"}, "notes_on_the_results": {"notes": ["If it's really a metal, free electrons largely hide the infrared lines.", "A separate calculation of its harmonic spectrum, by frozen waves, found no imaginary mode at its own wavevectors."]}, "run_times": {"this_property": ["r²SCAN relaxation in a fixed cell, 6 runs (10 atoms, 648 k-points): from 8 s (2 steps) to 37 s (4 steps) on 16 vCPUs, summing to 2.1 min.", "r²SCAN DFPT Γ-point phonons with their ground state, 3 runs (10 atoms, 648 k-points): 26 to 33 min each on 16 vCPUs (Intel Xeon), summing to 87 min.", "Together these used 24 vCPU-hours."]}}